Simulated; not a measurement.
{"formula": "Ca2PdP", "space_group": "P2_1/m", "property": "relaxed structure and formation energy", "method": {"name": "r²SCAN", "program": "dft", "known_error": "On compounds other than oxides and halides in our tests, it missed measured formation enthalpies by 0.06 eV per atom and volumes by 1.6% on average. Its competing phases and elements may have used any of our builds. Put on one zero, their energies agreed within 0.13 meV per atom in nine of ten, but about one magnetic run in fifty ended in another state."}, "notes": ["A learned potential took the relaxation's first steps, and DFT finished it. No distortion of lower symmetry was looked for, except any that an order of spins or orbitals brings, so the crystal may be unstable against one.", "The hull is built from a list of measured and predicted phases of these elements, in the same method. Most of those were relaxed by a learned potential and then loosely by DFT, which in a few left the potential's cell as it was.", "In our tests the cohesive energies of 22 transition metals missed by 0.4 eV per atom on average, and a compound carries its elements' errors in proportion.", "The states at the Fermi level are averaged over about 0.1 eV.", "A label such as Ca1 counts that element's sites, in the structure's order.", "The formation energy is relative to fcc Ca, fcc Pd (ferromagnetic in r²SCAN, unlike the real metal; the moments lower that metal by about 10 meV per Pd atom) and black P (measured enthalpies usually start from red P or else from white P, which lies higher).", "Our list of phases has no other structure of this formula, so none was compared."], "values": {"formation_energy_eV_per_atom": -0.982, "energy_above_hull_meV_per_atom": 120, "cohesive_energy_eV_per_atom": 3.9, "band_gap_eV": 0.0, "states_at_fermi_level_per_eV_per_atom": 0.59, "unenhanced_sommerfeld_coefficient_mJ_per_K2_per_mol_of_atoms": 1.38, "density_g_per_cm3": 3.94, "volume_Å3_per_atom": 22.93, "magnetic_order": "none", "dimensions_of_bonding": 3, "is_polar": false, "nearest_neighbours_Å": {"Pd–P": 2.5, "Ca–Pd": 2.89}, "neighbours": {"Ca1": "3 Pd (1 at 2.90 and 2 at 3.09 Å), 4 P (1 at 2.94, 1 at 3.00 and 2 at 3.06 Å) and 6 Ca (2 at 3.68, 2 at 3.71 and 2 at 3.79 Å)", "Ca2": "4 Pd (1 at 2.89, 2 at 3.07 and 1 at 3.21 Å), 3 P (1 at 2.96 and 2 at 3.13 Å) and 6 Ca (2 at 3.60, 2 at 3.71 and 2 at 3.76 Å)", "Pd": "2 P at 2.50 Å (120° apart) and 7 Ca at 2.89 to 3.21 Å", "P": "2 Pd at 2.50 Å (120° apart) and 7 Ca at 2.94 to 3.13 Å"}, "lowest_mixture_of_other_formulas": [{"formula": "Ca3P2", "space_group": "C2/m", "share_of_atoms": 0.625, "formation_energy_eV_per_atom": -1.334, "structure_is_from": "OQMD"}, {"formula": "CaPd2", "space_group": "Fd-3m", "share_of_atoms": 0.375, "formation_energy_eV_per_atom": -0.716, "structure_is_from": "the Materials Project"}], "energy_above_that_mixture_meV_per_atom": 120}, "structure": {"cell": {"a": 5.613, "b": 4.326, "c": 7.962, "beta": 108.41}, "sites": [["Ca", "2e", 0.2083, 0.25, 0.4215], ["Ca", "2e", 0.7111, 0.25, 0.9345], ["Pd", "2e", 0.1707, 0.25, 0.7765], ["P", "2e", 0.6561, 0.25, 0.2917]], "relaxed_in": "r²SCAN", "before_relaxation": {"source": "a calculated one from the Alexandria database", "space_group": "P2_1/m", "cell": {"a": 5.624, "b": 4.341, "c": 7.998, "beta": 108.3}, "sites": [["Ca", "2e", 0.2108, 0.25, 0.4224], ["Ca", "2e", 0.7119, 0.25, 0.9335], ["Pd", "2e", 0.1669, 0.25, 0.7772], ["P", "2e", 0.6571, 0.25, 0.291]]}}, "notes_on_the_results": {"notes": ["Through its 4 P, Ca1 shares edges with 5 Ca, and corners with 14 Ca (Ca–P–Ca 74 to 152°). Through its 3 P, Ca2 shares edges with 3 Ca, and corners with 12 Ca (Ca–P–Ca 74 to 152°). That count leaves out Pd.", "The relaxation ended with a net 0.20 μB in its cell of 8 atoms, which counts as only a trace, so the final run had no spin."]}, "run_times": {"relaxation_and_ground_state": ["The learned potential PET-MAD, first guess at the structure, which DFT may not use (8 atoms): 12 s on 4 vCPUs (AMD EPYC).", "r²SCAN single point, 2 runs (8 atoms): 17 s (200 k-points, light settings) and 21 s (48 k-points, spin-polarised) on 4 vCPUs (Intel Xeon).", "r²SCAN single point, 2 runs (8 atoms): 5 s (200 k-points, spin-polarised, light settings) and 11 s (490 k-points) on 16 vCPUs.", "r²SCAN relaxation, 2 runs (8 atoms, 240 k-points, spin-polarised, 6 steps): 16 to 61 s each on 16 vCPUs.", "r²SCAN single point with band energies (8 atoms, 240 k-points, bands at 344 k-points): 19 s on 16 vCPUs (Intel Xeon).", "Together these used 33 vCPU-minutes."]}}